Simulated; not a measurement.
{"formula": "Ni8Pt", "space_group": "I4/mmm", "property": "Bader charges", "method": {"name": "r²SCAN, with Bader's analysis of the density", "program": "our DFT code", "known_error": "In our tests on over 100 crystals, our DFT code's and VASP's mean charges of an element differed by 0.01 e in the median, and by about 0.3 e at most, in perchlorates, where our DFT code's match a calculation with all the electrons."}, "notes": ["A Bader charge is not an oxidation state: in a salt it's usually smaller, and in an alloy it also counts how the atoms share the space.", "Our own script averages the atoms' charges, and gives any maximum of the density on a bond between two like atoms of a non-metal or metalloid to those atoms.", "Electrons between the atoms, as in an electride, count as an atom's unless the density has a maximum there.", "The values leave out spin–orbit coupling.", "The remaining notes are on the crystal's structure and ground state.", "r²SCAN can give a metal moments that are too large, or that the real one lacks, and can choose the wrong order."], "values": {"mean_charges_e": {"Ni": 0.09, "Pt": -0.68}, "mean_basin_volumes_Å3": {"Ni": 10.5, "Pt": 16.3}}, "structure": {"cell": {"a": 7.515, "c": 3.545}, "sites": [["Ni", "8h", 0.3285, 0.3285, 0], ["Ni", "8i", 0.3382, 0, 0], ["Pt", "2a", 0, 0, 0]], "relaxed_in": "r²SCAN", "starting_structure": "a calculated one from the Alexandria database"}, "ground_state": {"method": "r²SCAN", "program": "our DFT code", "energy_above_hull_meV_per_atom": 8, "magnetic_order": "ferromagnetic"}, "run_times": {"this_property": ["Our DFT code, r²SCAN single point with Bader charges (9 atoms, 1,029 k-points, spin-polarised): 84 s on 4 vCPUs (AMD EPYC)."]}}